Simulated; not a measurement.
{"material": "amorphous SiO₂/largely crystalline HfO₂ with an oxide layer of 75% Mg and 25% Pr", "family": "dipole layers between amorphous silica and largely crystalline hafnia", "design": {"dopant": "Mg", "codopant": "Pr", "share": 25}, "added_cations_1e14_per_cm2": {"Mg": 5.44, "Pr": 1.81}, "method": "Learned potentials made this structure. NEP89 quenched the two films, and PET-MAD relaxed them, and then, with every mass set to 25 u, melted the middle of the stack at 5000 K, held it at 3200 K for 4.5 ps, cooled it to 1400 K in 9 ps and then to 100 K, and relaxed it. r²SCAN in our DFT code at 500 eV (PAW, Γ point, dipole correction) then relaxed it for up to 12 steps, towards 0.12 eV/Å. Atoms tagged 0 stayed where the potentials put them, and those tagged 2 moved as one body. The undoped stacks' and crystalline oxides' values were calculated beforehand in our DFT code, with the same PAW files. A threshold shift is the vacuum step of a blank, which is the same stack with a layer of HfO₂, less this stack's. The learned potential is poor for open 4f shells, so it melted La in place of Pr, and only the DFT relaxation tells the two apart. There Pr is trivalent, with its 4f electrons held in the core, so their levels are left out of the gap.", "check_against_measurements": "This method missed its check: for six elements, differences between mean shifts were 0.32 V off, where 0.25 was allowed and predicting no change gives 0.44. That supports a large change's direction, and not its size. The other quantities are unchecked. No measured shift was compared for Pr.", "limits": "There is no silicon channel, gate metal or fixed charge, and the layer was put at the interface by hand. The potentials have no explicit long-range electrostatics. PET-MAD's energies favour large dipoles more than r²SCAN's do, so it probably exaggerates differences between layers. The slab's free faces can set its gap. The melt's height is fixed by an assumed volume for each oxide, which the added thickness mostly repeats.", "note": "This is one small glass. Its step scatters from glass to glass by 0.6 to 1.2 V, depending on the layer, so only the mean of many is a prediction. A state's shares are as our DFT code divides it among the atoms, and another division would give other shares.", "caution": "Some of these results are doubtful; see the notes after them.", "zero_of_the_shifts": "The blank only adds HfO₂ to HfO₂, which should shift nothing, yet its vacuum step lies 0.26 ± 0.05 V from that of the stack with no layer, for an unknown cause. So the zero of these shifts is unsure by about that much, and those from the blank were mostly more negative than the measured ones.", "threshold_shift_of_all_cells_V": {"mean": -0.412, "standard_error": 0.072, "cells": 128, "mean_from_the_stack_with_no_layer": -0.147}, "r2SCAN": {"vacuum_step_hafnia_less_silica_eV": -1.857, "slab_gap_eV": 4.083, "highest_filled_state_shares": {"Si": 0.0, "O": 0.96, "Hf": 0.04, "Mg": 0.0, "Pr": 0.0}, "lowest_empty_state_shares": {"Si": 0.04, "O": 0.52, "Hf": 0.18, "Mg": 0.11, "Pr": 0.15}, "threshold_shift_V": -0.545, "largest_force_left_eV_per_angstrom": 0.142, "dopants": {"Mg": {"effective_coordination_number": 4.04, "oxygen_bond_angstrom": 2.029, "share_of_its_oxygens_on_Si": 0.56, "share_of_its_oxygens_on_Hf": 0.64}, "Pr": {"effective_coordination_number": 5.48, "oxygen_bond_angstrom": 2.424, "share_of_its_oxygens_on_Si": 0.8, "share_of_its_oxygens_on_Hf": 0.3}}, "Si_O_Si_bridges": 40, "oxygens_on_one_Si": 16, "O_O_bonds": 0}, "structure_from_the_learned_potentials": {"cell_angstrom": [10.5, 10.5, 28.0], "elements": "Si O O O O O Si Si Si O O Si O O O O Si O Si O O Si Si O O O Si O O Si O O Si Si O Si O Si O O Si Si Si O O O O O Si O O O O O O O O O Si O O O Si O Si O Si O O O Si O Hf Hf Hf O O O O O O O O O O O O Hf Hf Hf O O Hf Hf Hf O Hf Hf O Hf Hf O O O O O Hf O O O Hf Hf O Hf O O O Hf O Hf O O O O O O O O Hf O O O O O O Hf Hf Hf O Hf O O O O O O O O Mg Pr O O O O Pr O Mg Mg Mg Mg Mg", "tags": "11100010111010010101100000010100011110001100100101010010101101101001010122221122211221111112112221212121112211112111221221111222221221212221112211111111111111111", "positions_angstrom": [[9.093, 4.872, 11.252], [8.996, 5.283, 9.697], [4.288, 0.402, 9.704], [1.648, 9.165, 5.47], [3.771, 7.743, 5.092], [7.476, 1.032, 5.733], [3.197, 7.269, 14.122], [8.667, 5.42, 8.146], [6.002, 8.28, 14.184], [9.928, 0.164, 12.847], [6.792, 4.286, 13.846], [5.131, 8.196, 5.879], [2.721, 9.972, 19.084], [7.151, 5.95, 8.026], [3.136, 3.356, 7.035], [9.366, 1.403, 15.258], [9.757, 3.975, 6.123], [8.863, 6.035, 12.283], [4.71, 3.02, 7.007], [1.748, 8.023, 14.283], [1.833, 4.355, 9.223], [0.182, 9.459, 6.086], [2.316, 7.725, 5.788], [6.136, 0.165, 7.755], [9.752, 8.157, 5.748], [8.655, 4.036, 7.312], [6.038, 0.501, 6.195], [1.659, 6.498, 10.844], [9.465, 2.635, 5.318], [1.576, 4.835, 10.754], [4.958, 1.707, 6.069], [1.26, 6.576, 5.369], [10.224, 6.617, 5.933], [2.82, 7.632, 11.119], [3.45, 7.103, 12.514], [6.764, 3.262, 12.54], [6.652, 9.705, 14.643], [5.891, 5.716, 7.037], [1.317, 1.88, 8.336], [0.708, 3.971, 6.84], [5.637, 1.149, 9.034], [3.657, 2.954, 12.297], [0.189, 0.71, 8.495], [9.818, 6.382, 7.505], [2.965, 1.461, 11.748], [0.458, 9.828, 7.662], [9.933, 0.17, 5.37], [6.75, 1.036, 10.196], [9.016, 1.282, 6.086], [2.754, 4.136, 11.665], [6.062, 6.858, 5.863], [10.47, 0.402, 10.034], [9.345, 1.273, 7.707], [4.539, 5.926, 7.928], [3.735, 7.613, 9.797], [2.402, 7.455, 7.398], [4.374, 8.385, 14.48], [9.585, 5.311, 5.195], [0.599, 8.07, 15.427], [6.68, 7.111, 15.126], [4.741, 8.423, 7.45], [2.612, 9.36, 11.315], [10.36, 0.403, 14.383], [5.104, 2.772, 8.551], [3.828, 0.1, 11.218], [5.697, 9.625, 5.372], [1.774, 3.389, 7.906], [7.926, 3.702, 11.493], [5.662, 4.224, 6.437], [7.228, 1.887, 13.308], [3.788, 7.325, 8.205], [4.978, 10.394, 12.311], [4.404, 4.602, 22.468], [7.904, 9.855, 22.487], [6.154, 1.938, 21.372], [7.904, 0.823, 21.094], [2.527, 7.4, 19.163], [4.285, 10.478, 17.078], [6.156, 8.56, 22.856], [4.405, 3.349, 20.884], [7.908, 8.604, 20.901], [4.466, 5.007, 17.11], [6.258, 9.904, 18.842], [6.152, 5.749, 22.901], [6.151, 0.503, 22.908], [2.649, 2.222, 19.269], [6.012, 2.236, 19.09], [9.412, 5.559, 16.742], [4.51, 8.976, 18.759], [2.734, 6.247, 17.479], [4.467, 7.519, 17.34], [4.404, 0.822, 21.086], [6.138, 6.25, 17.536], [0.823, 3.745, 18.77], [4.403, 9.856, 22.483], [0.904, 0.823, 21.087], [0.904, 4.604, 22.474], [7.742, 3.53, 18.783], [4.406, 8.602, 20.9], [7.742, 2.883, 15.325], [7.902, 4.602, 22.472], [0.8, 2.363, 17.283], [2.654, 0.506, 22.904], [9.52, 4.078, 15.369], [6.211, 7.425, 19.227], [5.248, 3.12, 11.886], [2.656, 7.192, 21.381], [9.65, 3.31, 22.847], [1.343, 7.852, 16.871], [0.892, 10.356, 17.362], [4.348, 3.563, 18.687], [0.904, 8.821, 18.826], [9.657, 8.562, 22.857], [8.033, 8.71, 18.814], [9.461, 4.687, 18.62], [9.799, 7.521, 19.217], [7.904, 6.078, 21.088], [9.653, 1.941, 21.376], [6.006, 1.999, 15.792], [9.655, 7.193, 21.382], [2.656, 5.751, 22.902], [3.214, 5.962, 15.06], [9.648, 2.238, 19.279], [8.003, 7.192, 17.333], [3.621, 2.614, 16.919], [2.655, 3.31, 22.839], [0.899, 3.35, 20.89], [9.655, 0.505, 22.908], [2.654, 1.939, 21.37], [7.903, 3.35, 20.887], [2.657, 4.755, 18.923], [9.654, 5.75, 22.902], [0.906, 6.075, 21.088], [0.946, 5.165, 17.117], [0.904, 8.601, 20.9], [9.642, 0.865, 17.716], [0.904, 9.857, 22.483], [6.155, 7.193, 21.38], [6.153, 3.308, 22.841], [2.568, 0.982, 17.692], [6.124, 4.784, 18.977], [7.464, 4.626, 16.778], [4.405, 6.075, 21.083], [2.654, 8.563, 22.854], [8.029, 2.154, 17.308], [3.651, 2.892, 13.91], [9.83, 7.059, 15.389], [1.291, 1.145, 14.527], [0.484, 2.786, 15.404], [4.57, 0.653, 14.732], [6.574, 7.944, 12.718], [9.671, 10.024, 19.21], [10.217, 9.43, 15.132], [0.158, 4.303, 11.349], [7.437, 10.371, 11.983], [8.233, 9.936, 17.136], [0.945, 0.362, 11.609], [7.393, 6.194, 13.418], [6.292, 0.895, 17.551], [4.045, 4.024, 15.458], [8.203, 8.544, 15.743]]}, "structure_after_r2SCAN": {"cell_angstrom": [10.5, 10.5, 28.0], "elements": "Si O O O O O Si Si Si O O Si O O O O Si O Si O O Si Si O O O Si O O Si O O Si Si O Si O Si O O Si Si Si O O O O O Si O O O O O O O O O Si O O O Si O Si O Si O O O Si O Hf Hf Hf O O O O O O O O O O O O Hf Hf Hf O O Hf Hf Hf O Hf Hf O Hf Hf O O O O O Hf O O O Hf Hf O Hf O O O Hf O Hf O O O O O O O O Hf O O O O O O Hf Hf Hf O Hf O O O O O O O O Mg Pr O O O O Pr O Mg Mg Mg Mg Mg", "tags": "11100010111010010101100000010100011110001100100101010010101101101001010122221122211221111112112221212121112211112111221221111222221221212221112211111111111111111", "positions_angstrom": [[9.064, 4.855, 11.229], [9.008, 5.292, 9.687], [4.255, 0.403, 9.609], [1.648, 9.165, 5.47], [3.771, 7.743, 5.092], [7.476, 1.032, 5.733], [3.114, 7.492, 13.944], [8.667, 5.42, 8.146], [5.9, 8.327, 14.022], [9.471, 0.283, 12.629], [6.626, 4.344, 13.612], [5.131, 8.196, 5.879], [2.716, 10.288, 18.824], [7.151, 5.95, 8.026], [3.136, 3.356, 7.035], [9.272, 1.684, 15.048], [9.757, 3.975, 6.123], [8.784, 6.01, 12.252], [4.71, 3.02, 7.007], [1.691, 8.305, 13.992], [1.802, 4.379, 9.202], [0.182, 9.459, 6.086], [2.316, 7.725, 5.788], [6.136, 0.165, 7.755], [9.752, 8.157, 5.748], [8.655, 4.036, 7.312], [6.038, 0.501, 6.195], [1.576, 6.566, 10.767], [9.465, 2.635, 5.318], [1.522, 4.908, 10.706], [4.958, 1.707, 6.069], [1.26, 6.576, 5.369], [10.224, 6.617, 5.933], [2.751, 7.701, 11.028], [3.42, 7.15, 12.394], [6.649, 3.249, 12.347], [6.677, 9.704, 14.451], [5.891, 5.716, 7.037], [1.317, 1.88, 8.336], [0.708, 3.971, 6.84], [5.607, 1.171, 8.997], [3.606, 3.009, 12.121], [0.189, 0.71, 8.495], [9.818, 6.382, 7.505], [2.878, 1.569, 11.546], [0.458, 9.828, 7.662], [9.933, 0.17, 5.37], [6.718, 1.14, 10.137], [9.016, 1.282, 6.086], [2.701, 4.247, 11.633], [6.062, 6.858, 5.863], [10.494, 0.458, 10.04], [9.345, 1.273, 7.707], [4.539, 5.926, 7.928], [3.748, 7.59, 9.78], [2.402, 7.455, 7.398], [4.296, 8.598, 14.292], [9.585, 5.311, 5.195], [0.561, 8.378, 15.144], [6.414, 7.072, 14.932], [4.741, 8.423, 7.45], [2.589, 9.383, 11.189], [10.073, 0.669, 14.05], [5.104, 2.772, 8.551], [3.706, 0.144, 11.1], [5.697, 9.625, 5.372], [1.774, 3.389, 7.906], [7.927, 3.651, 11.424], [5.662, 4.224, 6.437], [6.966, 1.884, 13.178], [3.788, 7.325, 8.205], [4.853, 10.506, 12.213], [4.409, 4.932, 22.165], [7.909, 10.185, 22.183], [6.159, 2.268, 21.068], [7.909, 1.153, 20.791], [2.53, 7.722, 18.858], [4.268, 10.719, 16.798], [6.161, 8.89, 22.552], [4.41, 3.679, 20.58], [7.913, 8.934, 20.598], [4.47, 5.28, 16.809], [6.235, 10.209, 18.611], [6.157, 6.08, 22.598], [6.156, 0.834, 22.604], [2.627, 2.542, 18.975], [6.029, 2.557, 18.83], [9.405, 5.854, 16.429], [4.493, 9.268, 18.46], [2.719, 6.523, 17.174], [4.443, 7.811, 17.041], [4.409, 1.152, 20.783], [6.109, 6.562, 17.184], [0.828, 4.032, 18.436], [4.409, 10.187, 22.18], [0.909, 1.153, 20.784], [0.909, 4.934, 22.17], [7.728, 3.895, 18.516], [4.411, 8.932, 20.596], [7.698, 3.181, 15.138], [7.908, 4.932, 22.168], [0.828, 2.67, 16.885], [2.659, 0.836, 22.601], [9.498, 4.363, 15.074], [6.213, 7.737, 18.908], [5.165, 3.19, 11.633], [2.661, 7.522, 21.077], [9.656, 3.64, 22.543], [1.305, 8.157, 16.578], [0.917, 10.668, 17.058], [4.354, 3.874, 18.401], [0.906, 9.127, 18.529], [9.662, 8.893, 22.554], [8.009, 9.019, 18.517], [9.454, 4.99, 18.306], [9.789, 7.83, 18.908], [7.91, 6.408, 20.785], [9.658, 2.271, 21.072], [6.035, 2.273, 15.687], [9.661, 7.524, 21.078], [2.661, 6.081, 22.598], [3.065, 6.214, 14.913], [9.753, 2.544, 18.977], [7.978, 7.541, 16.991], [3.64, 2.886, 16.673], [2.66, 3.641, 22.536], [0.904, 3.68, 20.586], [9.66, 0.836, 22.605], [2.659, 2.27, 21.066], [7.909, 3.681, 20.583], [2.659, 5.056, 18.616], [9.659, 6.081, 22.598], [0.911, 6.405, 20.784], [0.917, 5.479, 16.833], [0.91, 8.931, 20.596], [9.667, 1.189, 17.424], [0.909, 10.187, 22.179], [6.16, 7.523, 21.076], [6.158, 3.638, 22.537], [2.591, 1.271, 17.428], [6.115, 5.108, 18.674], [7.456, 4.925, 16.482], [4.41, 6.406, 20.779], [2.659, 8.893, 22.55], [8.072, 2.499, 17.098], [3.664, 2.924, 13.739], [9.783, 7.388, 15.08], [0.928, 1.509, 13.721], [0.434, 3.061, 14.985], [4.778, 0.833, 14.519], [6.447, 7.991, 12.544], [9.67, 10.332, 18.892], [10.21, 9.773, 14.91], [0.138, 4.307, 11.344], [7.298, 10.322, 11.825], [8.173, 10.302, 16.87], [0.742, 0.984, 11.673], [7.201, 6.227, 13.205], [6.38, 1.195, 17.367], [4.047, 4.206, 15.211], [8.241, 8.893, 15.487]]}, "notes_on_the_results": {"known_limit": "Where our DFT code holds a lanthanide's 4f shell in the core, it uses pslibrary's PAW files with an added f projector. That projector was set by agreement with VASP, so a repeat in VASP isn't wholly independent. "}, "run_times": ["melt and quench of 2 cells with the learned potential PET-MAD, 64 runs (161 atoms): 2,188 to 4,863 s each on 4 vCPUs (AMD EPYC, Intel Xeon).", "r²SCAN relaxation in our DFT code, 128 runs (161 atoms): 121 to 919 s each on 16 vCPUs (AMD EPYC, Intel Xeon).", "HSE06 single point in our DFT code, 4 runs (161 atoms): 596 to 662 s each on 16 vCPUs (AMD EPYC)."]}